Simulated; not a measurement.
{"formula": "ScTiGe", "space_group": "P-62m", "property": "Bader charges", "method": {"name": "r²SCAN, with Bader's analysis of the density", "program": "our DFT code", "known_error": "In our tests on over 100 crystals, our DFT code's and VASP's mean charges of an element differed by 0.01 e in the median, and by about 0.3 e at most, in perchlorates, where our DFT code's match a calculation with all the electrons."}, "notes": ["Sites are numbered by element in the order of the structure's list, and are given only where an element's atoms differ by 0.05 e or more.", "A Bader charge is not an oxidation state: in a salt it's usually smaller, and in an alloy it also counts how the atoms share the space.", "Our own script averages the atoms' charges, and gives any maximum of the density on a bond between two like atoms of a non-metal or metalloid to those atoms.", "Electrons between the atoms, as in an electride, count as an atom's unless the density has a maximum there.", "The remaining notes are on the crystal's structure and ground state.", "r²SCAN can give a metal moments that are too large, or that the real one lacks, and can choose the wrong order."], "caution": "The crystal's structure or ground state is in some doubt; see the notes after the results.", "structure": {"cell": {"a": 7.077, "c": 3.861}, "sites": [["Sc", "3f", 0.4071, 0, 0], ["Ti", "3g", 0.746, 0, 0.5], ["Ge", "1a", 0, 0, 0], ["Ge", "2d", "1/3", "2/3", 0.5]], "relaxed_in": "r²SCAN", "starting_structure": "a calculated one from the Alexandria database"}, "values": {"mean_charges_e": {"Sc": 1.43, "Ti": 0.83, "Ge": -2.26}, "charges_of_unlike_sites_e": {"Ge1": -2.38, "Ge2": -2.2}, "mean_basin_volumes_Å3": {"Sc": 12.3, "Ti": 14.7, "Ge": 28.9}}, "ground_state": {"method": "r²SCAN", "program": "our DFT code", "energy_above_hull_meV_per_atom": 84, "magnetic_order": "ferrimagnetic"}, "notes_on_the_results": {"notes": ["The remaining notes are on the crystal's structure and ground state.", "The crystal lies 84 meV per atom above another structure of this formula, one built by analogy with a form of LuTiGe, in space group P4/nmm.", "In its magnetic order, a distortion shifts atoms by up to 0.02 Å, which is averaged out in the structure that is given."]}, "run_times": {"this_property": ["Our DFT code, r²SCAN single point with Bader charges (18 atoms, 7×7×7 k-mesh, spin-polarised): 2.2 min on 16 vCPUs (Intel Xeon)."]}}